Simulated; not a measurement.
{"series": "Crystals in I4/mmm with 2 As, 1 La and 2 X in the primitive cell: Hall coefficients", "what_changes": "the element X, and at times its site or the structure's type", "about": "These values are gathered from the members' own records, and the series may have further members that aren't given here. A pair of members is compared in the methods that have both. The methods disagree on it if two put it in opposite orders, each by more than any stated margin, and it's otherwise too close to tell if one is within that margin. Signs are counted likewise. A percentage is null where the mean size is within the margin. Agreement between methods doesn't show that they're right.", "quantities": [{"quantity": "the mean weak-field Hall coefficient at 295 K, for equal mean free paths, in 1e-10 m³/C", "methods_and_checks": ["Plane-wave PAW DFT, on perfect crystals at zero pressure, some of which may really be disordered, or stable only at another pressure or temperature. The main method is r²SCAN. Every method takes the main one's 0 K lattice. The transport is semiclassical, and the scattering isn't calculated: all states are assumed to have equal paths. The mean is a third of the Hall tensor's trace, and is negative for electrons. Our Hall coefficients missed their lab check, which was fixed beforehand for equal paths. In 15 nonmagnetic compounds at room temperature, two of them silicides and none an aluminide, the main method's differed from the measured ones by a median 59%, with one sign wrong, and 5 of 14 elements' signs were wrong too. For equal times the compounds' differed by 57%, with no sign wrong. With the phonons' own scattering they differed by 39%, with no sign wrong, in the 14 that gave a value. Most of the measurements are of films or were read off figures, and three doubtful ones were left out. Other studies of three of our worst misses, which we looked for only afterwards, differ from those used by up to tenfold and lie nearer to ours, so these figures may overstate our errors up to twofold."], "members": [{"member": "LaRu2As2 (I4/mmm)", "note": "In r²SCAN its bands' parts of the mean Hall coefficient for equal paths nearly cancel, so unequal scattering could change even its sign. In r²SCAN its ρλ differs 2.4-fold between directions, so a polycrystal's Hall coefficient can lie far from this mean.", "r²SCAN": -0.486, "PBEsol": -0.593, "LAK": -0.352, "HSE06": -0.19, "r²SCAN with spin–orbit coupling": -0.484}, {"member": "LaPd2As2 (I4/mmm)", "r²SCAN": 3.42, "PBEsol": 3.49, "LAK": 3.43, "HSE06": 3.86, "r²SCAN with spin–orbit coupling": 3.41}], "agreement": {"margin": 0.05, "all methods": {"on_each_member's_sign": {"agree": 2, "disagree": 0}, "on_each_pair's_order": {"agree": 1, "disagree": 0}}, "PBEsol against r²SCAN": {"on_each_member's_sign": {"agree": 2, "disagree": 0}, "on_each_pair's_order": {"agree": 1, "disagree": 0}, "mean_difference": -0.0185, "mean_absolute_difference_as_percent_of_the_mean_size": 4.5, "mean_absolute_difference_in_changes_between_members_as_percent_of_their_mean_size": 4.5}, "LAK against r²SCAN": {"on_each_member's_sign": {"agree": 2, "disagree": 0}, "on_each_pair's_order": {"agree": 1, "disagree": 0}, "mean_difference": 0.072, "mean_absolute_difference_as_percent_of_the_mean_size": 3.7, "mean_absolute_difference_in_changes_between_members_as_percent_of_their_mean_size": 3.2}, "HSE06 against r²SCAN": {"on_each_member's_sign": {"agree": 2, "disagree": 0}, "on_each_pair's_order": {"agree": 1, "disagree": 0}, "mean_difference": 0.368, "mean_absolute_difference_as_percent_of_the_mean_size": 18.8, "mean_absolute_difference_in_changes_between_members_as_percent_of_their_mean_size": 3.7}, "r²SCAN with spin–orbit coupling against r²SCAN": {"on_each_member's_sign": {"agree": 2, "disagree": 0}, "on_each_pair's_order": {"agree": 1, "disagree": 0}, "mean_difference": -0.004, "mean_absolute_difference_as_percent_of_the_mean_size": 0.3, "mean_absolute_difference_in_changes_between_members_as_percent_of_their_mean_size": 0.3}}}, {"quantity": "the mean weak-field Hall coefficient at 295 K, for equal relaxation times, in 1e-10 m³/C", "methods_and_checks": ["Plane-wave PAW DFT, on perfect crystals at zero pressure, some of which may really be disordered, or stable only at another pressure or temperature. The main method is r²SCAN. Every method takes the main one's 0 K lattice. The transport is semiclassical, and the scattering isn't calculated: all states are assumed to have equal times. The mean is a third of the Hall tensor's trace, and is negative for electrons. Our Hall coefficients missed their lab check, which was fixed beforehand for equal paths. In 15 nonmagnetic compounds at room temperature, two of them silicides and none an aluminide, the main method's differed from the measured ones by a median 59%, with one sign wrong, and 5 of 14 elements' signs were wrong too. For equal times the compounds' differed by 57%, with no sign wrong. With the phonons' own scattering they differed by 39%, with no sign wrong, in the 14 that gave a value. Most of the measurements are of films or were read off figures, and three doubtful ones were left out. Other studies of three of our worst misses, which we looked for only afterwards, differ from those used by up to tenfold and lie nearer to ours, so these figures may overstate our errors up to twofold."], "members": [{"member": "LaRu2As2 (I4/mmm)", "note": "In r²SCAN its bands' parts of the mean Hall coefficient for equal paths nearly cancel, so unequal scattering could change even its sign. In r²SCAN its ρλ differs 2.4-fold between directions, so a polycrystal's Hall coefficient can lie far from this mean.", "r²SCAN": -0.12, "PBEsol": -0.217, "LAK": 0.215, "HSE06": 0.638, "r²SCAN with spin–orbit coupling": -0.069}, {"member": "LaPd2As2 (I4/mmm)", "r²SCAN": 1.42, "PBEsol": 1.72, "LAK": 1.36, "HSE06": 1.56, "r²SCAN with spin–orbit coupling": 1.49}], "agreement": {"margin": 0.05, "all methods": {"on_each_member's_sign": {"agree": 1, "disagree": 1}, "on_each_pair's_order": {"agree": 1, "disagree": 0}}, "PBEsol against r²SCAN": {"on_each_member's_sign": {"agree": 2, "disagree": 0}, "on_each_pair's_order": {"agree": 1, "disagree": 0}, "mean_difference": 0.102, "mean_absolute_difference_as_percent_of_the_mean_size": 25.8, "mean_absolute_difference_in_changes_between_members_as_percent_of_their_mean_size": 25.8}, "LAK against r²SCAN": {"on_each_member's_sign": {"agree": 1, "disagree": 1}, "on_each_pair's_order": {"agree": 1, "disagree": 0}, "mean_difference": 0.138, "mean_absolute_difference_as_percent_of_the_mean_size": 25.6, "mean_absolute_difference_in_changes_between_members_as_percent_of_their_mean_size": 25.6}, "HSE06 against r²SCAN": {"on_each_member's_sign": {"agree": 1, "disagree": 1}, "on_each_pair's_order": {"agree": 1, "disagree": 0}, "mean_difference": 0.449, "mean_absolute_difference_as_percent_of_the_mean_size": 58.3, "mean_absolute_difference_in_changes_between_members_as_percent_of_their_mean_size": 40.1}, "r²SCAN with spin–orbit coupling against r²SCAN": {"on_each_member's_sign": {"agree": 2, "disagree": 0}, "on_each_pair's_order": {"agree": 1, "disagree": 0}, "mean_difference": 0.0605, "mean_absolute_difference_as_percent_of_the_mean_size": 7.9, "mean_absolute_difference_in_changes_between_members_as_percent_of_their_mean_size": 1.2}}}, {"quantity": "the transverse magnetoresistance at 295 K, in 10 T and for a path of 10 nm, in %", "methods_and_checks": ["Plane-wave PAW DFT, on perfect crystals at zero pressure, some of which may really be disordered, or stable only at another pressure or temperature. The main method is r²SCAN. Every method takes the main one's 0 K lattice. The transport is semiclassical, and the scattering isn't calculated: all states are assumed to have equal paths. It's a mean over three axes at right angles, and has no lab check."], "members": [{"member": "LaRu2As2 (I4/mmm)", "r²SCAN": 0.46, "PBEsol": 0.49, "LAK": 0.49, "HSE06": 0.51, "r²SCAN with spin–orbit coupling": 0.43}, {"member": "LaPd2As2 (I4/mmm)", "r²SCAN": 0.89, "PBEsol": 1.0, "LAK": 0.82, "HSE06": 0.84, "r²SCAN with spin–orbit coupling": 0.86}], "agreement": {"margin": 0.01, "all methods": {"on_each_member's_sign": {"agree": 2, "disagree": 0}, "on_each_pair's_order": {"agree": 1, "disagree": 0}}, "PBEsol against r²SCAN": {"on_each_member's_sign": {"agree": 2, "disagree": 0}, "on_each_pair's_order": {"agree": 1, "disagree": 0}, "mean_difference": 0.07, "mean_absolute_difference_as_percent_of_the_mean_size": 10.4, "mean_absolute_difference_in_changes_between_members_as_percent_of_their_mean_size": 18.6}, "LAK against r²SCAN": {"on_each_member's_sign": {"agree": 2, "disagree": 0}, "on_each_pair's_order": {"agree": 1, "disagree": 0}, "mean_difference": -0.02, "mean_absolute_difference_as_percent_of_the_mean_size": 7.4, "mean_absolute_difference_in_changes_between_members_as_percent_of_their_mean_size": 23.3}, "HSE06 against r²SCAN": {"on_each_member's_sign": {"agree": 2, "disagree": 0}, "on_each_pair's_order": {"agree": 1, "disagree": 0}, "mean_difference": 0.0, "mean_absolute_difference_as_percent_of_the_mean_size": 7.4, "mean_absolute_difference_in_changes_between_members_as_percent_of_their_mean_size": 23.3}, "r²SCAN with spin–orbit coupling against r²SCAN": {"on_each_member's_sign": {"agree": 2, "disagree": 0}, "on_each_pair's_order": {"agree": 1, "disagree": 0}, "mean_difference": -0.03, "mean_absolute_difference_as_percent_of_the_mean_size": 4.4, "mean_absolute_difference_in_changes_between_members_as_percent_of_their_mean_size": 0.0}}}]}